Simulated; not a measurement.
{"formula": "Sr2GeSe4", "space_group": "Ama2", "property": "Seebeck coefficient against doping and temperature", "of": {"carriers": "holes"}, "method": {"name": "Boltzmann equation at a constant relaxation time, on r²SCAN's bands with spin–orbit coupling and without rVV10", "program": "The DFT code and BoltzTraP2 26.3.1", "known_error": "In our only tests with gaps over 1 eV in r²SCAN, on three oxides and TiCoSb, whose gaps reach 2.2 eV, it fell short of all 14 measured coefficients, typically by a third. Our checks add no k-points between the lines that a note describes, so a value can occasionally be off by several times what they show, above all where many bands cross near an edge, as in a supercell."}, "notes": ["Each mass is that of one parabolic band with as many holes and the same conductivity or Seebeck coefficient.", "The values without an axis are for grains of all orientations side by side.", "While one sign of carrier conducts, the coefficient depends on how the relaxation time changes with energy, and not on its length. The second set of values has scattering in proportion to the density of states, which in doped crystals missed measurements by more, nearly always falling short, and sometimes had the wrong sign.", "The highest power factor is sought among the dopings of 10¹⁷ to 10²¹ per cm³ that give the coefficient the carriers' own sign, and leave the Fermi level within 0.5 eV of the gap.", "Doping only moves the Fermi level in the static crystal's bands, which is crude at 10²¹ per cm³. Phonon drag and polarons are left out, and whether the crystal can be so doped or so heated isn't calculated.", "The remaining notes are on the crystal's structure and ground state.", "The gap in r²SCAN+rVV10 is typically 20 to 30% too narrow, by our tests."], "structure": {"cell": {"a": 10.277, "b": 10.537, "c": 7.426}, "sites": [["Sr", "4a", 0, 0, 0], ["Sr", "4b", 0.25, 0.1921, 0.4456], ["Ge", "4b", 0.25, 0.2749, 0.9635], ["Se", "4b", 0.25, 0.0763, 0.8119], ["Se", "4b", 0.25, 0.4312, 0.7342], ["Se", "8c", 0.0605, 0.2828, 0.1435]], "relaxed_in": "r²SCAN+rVV10", "starting_structure": "a measured one from the Crystallography Open Database"}, "values": {"net_doping_per_cm3": [1e+18, 1e+19, 1e+20, 1e+21], "seebeck_coefficient_microvolt_per_K": {"300 K": [593, 398, 221, 78], "600 K": [702, 504, 309, 127], "900 K": [750, 552, 355, 163]}, "seebeck_coefficient_with_scattering_by_density_of_states_microvolt_per_K": {"300 K": [470, 277, 117, 27], "600 K": [608, 410, 220, 62], "900 K": [676, 478, 282, 100]}, "seebeck_coefficient_by_axis_microvolt_per_K": {"a": {"300 K": [638, 442, 256, 87], "600 K": [724, 525, 328, 136], "900 K": [763, 565, 367, 172]}, "b": {"300 K": [562, 366, 191, 60], "600 K": [676, 478, 284, 110], "900 K": [731, 533, 336, 148]}, "c": {"300 K": [608, 412, 233, 85], "600 K": [712, 514, 318, 133], "900 K": [757, 559, 361, 167]}}, "conductivity_over_relaxation_time_1e18_per_ohm_m_s": {"300 K": [0.019, 0.19, 1.8, 14], "600 K": [0.013, 0.13, 1.3, 10], "900 K": [0.0094, 0.094, 0.92, 7.7]}, "conductivity_over_relaxation_time_by_axis_1e18_per_ohm_m_s": {"a": {"300 K": [0.013, 0.13, 1.3, 14], "600 K": [0.012, 0.12, 1.2, 10], "900 K": [0.009, 0.09, 0.89, 7.8]}, "b": {"300 K": [0.026, 0.26, 2.2, 13], "600 K": [0.015, 0.14, 1.4, 9.5], "900 K": [0.0092, 0.092, 0.89, 7.0]}, "c": {"300 K": [0.017, 0.17, 1.7, 15], "600 K": [0.014, 0.14, 1.3, 11], "900 K": [0.0099, 0.099, 0.97, 8.3]}}, "fermi_level_below_the_valence_band_top_eV": {"300 K": [-0.1, -0.04, 0.03, 0.13], "600 K": [-0.29, -0.17, -0.04, 0.1], "900 K": [-0.5, -0.32, -0.14, 0.06]}, "conductivity_mass_in_electron_masses": {"300 K": [1.5, 1.5, 1.6, 2.0], "600 K": [2.1, 2.1, 2.2, 2.7], "900 K": [3.0, 3.0, 3.1, 3.7]}, "seebeck_mass_in_electron_masses": {"300 K": [2.2, 2.2, 2.5, 2.7], "600 K": [2.5, 2.5, 2.5, 2.4], "900 K": [2.4, 2.4, 2.4, 2.3]}, "highest_power_factor_over_relaxation_time_1e10_W_per_m_K2_s": {"300 K": 11, "600 K": 19, "900 K": 21}, "doping_at_that_power_factor_per_cm3": {"300 K": 4e+20, "600 K": 5e+20, "900 K": 7e+20}, "seebeck_coefficient_at_that_power_factor_microvolt_per_K": {"300 K": 137, "600 K": 177, "900 K": 188}, "gap_of_these_bands_eV": 2.07}, "ground_state": {"method": "r²SCAN+rVV10", "program": "dft", "energy_above_hull_meV_per_atom": 0, "magnetic_order": "none"}, "notes_on_the_results": {"notes": ["The bands have a gap of 2.07 eV, against a gap of 2.14 eV without spin–orbit coupling.", "Within 0.3 eV of their top, the valence bands have maxima at Γ (one valley), at the zone-boundary point k = (0, 1, 0) (one valley, 0.05 eV lower), at Γ (one valley, 0.06 eV lower), at the zone-boundary point k = (0.5, 0, 0) (one valley, in one spin–orbit branch, 0.12 eV lower) and further off at other points. Here k is in the reciprocal axes of the conventional cell. Valleys with a barrier of under 15 meV between them count as one. Where the coupling parts the spins, a valley that is named for a point may lie beside it. Where two bands cross, the interpolation can make the crossing look like a valley.", "The sums count the calculated bands' states within 1.2 eV of the band edges, with BoltzTraP2's limit on the Fermi function's argument (fd._FD_XMAX) set to 60. For the second set, our script finds the mean squared velocity at each energy in bins of 0.005 meV, on up to eight randomly shifted k-meshes.", "BoltzTraP2 interpolated the bands from 295 k-points that symmetry leaves distinct, and misses further points near the edges by about 2 meV. The crystal's lattice planes lie up to 10.3 Å apart, so each k-point near a band edge was put on a line of 12 across the zone, at right angles to those planes. As a check, the sums were repeated with lines of half as many, and with a Fourier series that is smoother from one line to the next, each time with other random shifts. That changes the given tables of Seebeck coefficients and conductivities by 2% or less, with a coefficient's size taken as at least 86 μV/K and at most 500."]}, "run_times": {"this_property": ["r²SCAN single point, 2 runs (14 atoms): 21 s (32 k-points) and 46 s (96 k-points) on 4 vCPUs (Intel Xeon Platinum 8488C).", "r²SCAN single point with band energies (14 atoms, 32 k-points, bands at 54 k-points): 19 s on 16 vCPUs (AMD EPYC).", "r²SCAN single point with band energies (14 atoms, 32 k-points, bands at 8 k-points): 19 s on 4 vCPUs (AMD EPYC).", "r²SCAN+SOC single point with band energies, 3 runs (14 atoms, 32 k-points): from 45 s (bands at 24 k-points) to 1.7 min (bands at 90 k-points) on 16 vCPUs (AMD EPYC), summing to 3.3 min.", "r²SCAN+SOC single point with band energies (14 atoms, 32 k-points, bands at 184 k-points): 5.3 min on 16 vCPUs (Intel Xeon).", "BoltzTraP2, band interpolation and Boltzmann transport, 3 runs (14 atoms, 22 bands): from 17 s to 17 s (both of those: 295 irreducible k-points) on 4 vCPUs (AMD EPYC), summing to 51 s.", "BoltzTraP2, band interpolation and search for valleys (14 atoms, 22 bands, 117 irreducible k-points): 3 s on 4 vCPUs (AMD EPYC).", "Together these used 2.5 vCPU-hours."]}}